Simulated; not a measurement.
{"formula": "BaDyFe2O5", "space_group": "Pmma", "property": "dielectric response", "method": {"name": "r²SCAN+U (U = 2.5 eV on Fe) finite displacements for the vibrations and the Born charges, by forces and Berry phases, and HSE06 perturbation theory for the electronic permittivity, at 0 K, in its magnetic order", "program": "our DFT code", "known_error": "In our tests of this method on magnetic insulators in which HSE06 gave a value, most of them with a U, the electronic permittivity was typically 5% from the measured one (12 crystals, whose mean errors reached 10%), and the static one typically 7% (15, many measured at room temperature, whose mean errors reached 21%), but no tested crystal had 4f in the core."}, "notes": ["Perturbation theory here doesn't take r²SCAN with spin, so the electronic permittivity is HSE06's, on the same structure.", "The indices and the reflectance, at normal incidence, hold well below the gap and above the vibrations, and the polarisability is by Clausius and Mossotti's relation. A single permittivity is a mean over directions, and the single index and the reflectance follow from the mean electronic permittivity. The principal indices are listed lowest first, and the birefringence is their spread.", "Tensors have x along a and y in the plane of a and b, and a Born tensor is that of the atom at its site's listed position, with a row for each direction of the field. An element's sites are numbered in the structure's order.", "The listed frequencies are harmonic, at Γ and transverse, with each degenerate set given once. Stability away from Γ wasn't calculated.", "The remaining notes are on the crystal's structure and ground state.", "Dy is calculated as trivalent, with its 4f electrons held in the core, so their moment and levels are left out. Its PAW file is pslibrary's, regenerated with an added f projector that was set by agreement with VASP.", "In our tests on oxides, the gap in r²SCAN with a U missed measured ones by 0.5 eV on average, and was about as often too wide as too narrow.", "r²SCAN+U can choose the wrong magnetic order, or give one to a crystal that really has none."], "caution": "Some of these results are doubtful; see the notes after them.", "values": {"static_permittivity": 25.9, "electronic_permittivity": 4.76, "ionic_permittivity": 21.2, "refractive_index": 2.18, "principal_refractive_indices": [2.126, 2.185, 2.233], "birefringence": 0.108, "reflectance_below_the_gap": 0.138, "electronic_polarisability_Å3_per_formula_unit": 15.5, "static_permittivity_tensor": [[32.7, 0, 0], [0, 20.7, 0], [0, 0, 24.4]], "electronic_permittivity_tensor": [[4.99, 0, 0], [0, 4.77, 0], [0, 0, 4.52]], "born_charges_e": [{"site": "Ba", "mean": 2.79, "tensor": [[2.91, 0, 0.15], [0, 2.84, 0], [0.3, 0, 2.61]]}, {"site": "Dy", "mean": 4.14, "tensor": [[4.08, 0, -0.22], [0, 3.99, 0], [0.05, 0, 4.35]]}, {"site": "Fe1", "mean": 3.23, "tensor": [[3.58, 0, 0], [0, 3.72, 0], [0, 0, 2.38]]}, {"site": "Fe2", "mean": 2.23, "tensor": [[2.54, 0, 0], [0, 2.75, 0], [0, 0, 1.41]]}, {"site": "O1", "mean": -2.47, "tensor": [[-2.2, 0, 0], [0, -3.39, 0], [0, 0, -1.83]]}, {"site": "O2", "mean": -2.43, "tensor": [[-2.38, 0, 0], [0, -2.93, 0], [0, 0, -1.97]]}, {"site": "O3", "mean": -2.34, "tensor": [[-2.18, 0, 0], [0, -1.98, 0], [0, 0, -2.86]]}, {"site": "O4", "mean": -2.57, "tensor": [[-3.17, 0, 0.41], [0, -2.51, 0], [0.12, 0, -2.04]]}], "infrared_active_frequencies_cm-1": [51, 66, 79, 92, 94, 102, 137, 147, 153, 153, 171, 177, 189, 212, 242, 246, 256, 289, 294, 310, 369, 381, 525, 554, 576, 585, 635], "permittivity_that_each_adds": [1.86, 0.12, 0.27, 0.07, 3.58, 0.89, 0.0, 3.97, 0.06, 1.79, 0.38, 0.26, 0.31, 0.65, 0.41, 0.08, 0.01, 1.72, 2.56, 1.17, 0.11, 0.05, 0.34, 0.02, 0.02, 0.33, 0.11], "other_optical_frequencies_cm-1": [79, 98, 130, 138, 141, 175, 223, 236, 278, 281, 282, 320, 328, 333, 340, 370, 405, 450, 458, 534, 538, 565, 580, 636], "highest_polar_longitudinal_frequency_cm-1": 687}, "structure": {"cell": {"a": 8.059, "b": 3.843, "c": 7.56}, "sites": [["Ba", "2a", 0, 0, 0], ["Dy", "2c", 0, 0, 0.5], ["Fe", "2f", 0.25, 0.5, 0.2554], ["Fe", "2f", 0.25, 0.5, 0.7306], ["O", "2e", 0.25, 0, 0.315], ["O", "2e", 0.25, 0, 0.6771], ["O", "2f", 0.25, 0.5, 0.0051], ["O", "4j", 0.0126, 0.5, 0.313]], "relaxed_in": "r²SCAN+U (U = 2.5 eV on Fe)", "starting_structure": "a measured one from the Crystallography Open Database"}, "ground_state": {"method": "r²SCAN+U", "program": "our DFT code", "energy_above_hull_meV_per_atom": 16, "magnetic_order_without_4f_moments": "antiferromagnetic"}, "notes_on_the_results": {"notes": ["Of the 21.2 that the ions add to the mean permittivity, 3.97 comes from the vibration at 147 cm⁻¹ (kinetic energy 34% O, 27% Fe, 24% Dy and 14% Ba), 3.58 from that at 94 cm⁻¹ (64% Ba, 19% O and 11% Fe) and 2.56 from that at 294 cm⁻¹ (68% O and 32% Fe). The lowest vibration that adds 0.1 or more is at 51 cm⁻¹ (44% Dy, 26% O and 21% Ba), and adds 1.86. The polar vibrations' mean frequency, weighted by what each adds and taken over inverse squares, is 112 cm⁻¹.", "The lowest optical vibration's kinetic energy is 44% Dy, 26% O and 21% Ba, and the highest one's 94% O.", "Where the gap without exact exchange is narrow or closed, as it is here, HSE06's electronic permittivity can be far off.", "The structure's symmetry forbids piezoelectricity.", "For comparison, the crystal was relaxed again and calculated wholly in PBEsol, with a U of 3.5 eV on Fe. Its volume there is 2.0% smaller. Its gap on the k-mesh is then 1.08 eV. That gives a mean electronic permittivity of 6.13 and a static one of 28.9, with the lowest vibration at 49 cm⁻¹. That relaxation, and any run in PBEsol with phonons or Berry phases, count in this record's times, but not in its values.", "The remaining notes are on the crystal's structure and ground state.", "The lowest calculated mixture of competing phases rests on the fitted energy of Fe, with which that metal's compounds are usually off by 0.1 eV for each of its atoms, and seldom by over 0.3. Alloys and other metal-rich compounds of Fe are left out in r²SCAN+U, and one of them might lower the mixture."]}, "run_times": {"this_property": ["Our DFT code, r²SCAN+U finite-difference Γ-point phonons with their ground state (36 atoms, 54 k-points, spin-polarised): 1.9 h on 16 vCPUs (Intel Xeon).", "Our DFT code, r²SCAN+U single point with Berry-phase polarisation, 24 runs (36 atoms, 5×5×5 k-mesh, spin-polarised): 49 s to 5.7 min each on 16 vCPUs, summing to 77 min.", "Our DFT code, HSE06 single point (36 atoms, 3×3×3 k-mesh, spin-polarised): 14 min on 16 vCPUs (Intel Xeon).", "Our DFT code, HSE06 DFPT permittivity and Born charges with their ground state (36 atoms, 3×3×3 k-mesh, spin-polarised): 2.8 h on 32 vCPUs (Intel Xeon).", "Our DFT code, PBEsol+U single point, 2 runs (36 atoms, 3×3×3 k-mesh, spin-polarised): 34 to 37 s each on 4 vCPUs (Intel Xeon).", "Our DFT code, PBEsol+U search for the lowest filling of the orbitals (36 atoms, 8 k-points, spin-polarised, light settings): 1.7 min on 4 vCPUs (Intel Xeon).", "Our DFT code, PBEsol+U relaxation, 2 runs (36 atoms, spin-polarised): 1.8 min (96 k-points, 2 steps) and 2.2 min (3×3×3 k-mesh, 12 steps) on 16 vCPUs (AMD EPYC).", "Our DFT code, PBEsol+U single point with band energies, 3 runs (36 atoms, 96 k-points, spin-polarised): from 40 s (bands at 11 k-points) to 74 s (bands at 53 k-points) on 16 vCPUs (AMD EPYC), summing to 2.9 min.", "Our DFT code, PBEsol+U DFPT Γ-point phonons, permittivity and Born charges with their ground state (36 atoms, 54 k-points, 96-point k-mesh for the field's response in a reduced basis, spin-polarised): 1.7 h on 32 vCPUs (Intel Xeon).", "Together these used 202 vCPU-hours."]}}